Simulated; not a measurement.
{"formula": "Rb3Mg2SnCl9", "space_group": "P-3m1", "property": "relaxed structure and formation energy", "method": {"name": "r²SCAN+rVV10", "program": "dft"}, "notes": ["A learned potential took the relaxation's first steps, and DFT finished it. No distortion of lower symmetry was looked for, except any that an order of spins or orbitals brings, so the crystal may be unstable against one.", "The values with spin–orbit coupling rest on a further run, with no atom moved. All the others leave it out.", "The hull is built from a list of measured and predicted phases of these elements, in the same method. Most of those were relaxed by a learned potential and then loosely by DFT, which in a few left the potential's cell as it was.", "A label such as Rb1 counts that element's sites, in the structure's order.", "The formation energy is relative to bcc Rb, hcp Mg, grey Sn and Cl₂ molecules.", "Our list of phases has no other structure of this formula, so none was compared.", "The gap of a halide in r²SCAN+rVV10 is typically 25 to 35% too narrow, by our tests."], "values": {"formation_energy_eV_per_atom": -2.068, "energy_above_hull_meV_per_atom": 33, "cohesive_energy_eV_per_atom": 3.49, "band_gap_eV": 3.58, "gap_is_direct": false, "least_direct_gap_eV": 3.95, "density_g_per_cm3": 3.01, "volume_Å3_per_atom": 27.29, "magnetic_order": "none", "formation_energy_with_spin_orbit_eV_per_atom": -2.066, "band_gap_with_spin_orbit_eV": 3.5, "least_direct_gap_with_spin_orbit_eV": 3.88, "dimensions_of_bonding": 3, "is_polar": false, "nearest_neighbours_Å": {"Mg–Cl": 2.47, "Sn–Cl": 2.75, "Rb–Cl": 3.59}, "neighbours": {"Rb1": "12 Cl (6 at 3.59 and 6 at 3.62 Å) [RbCl₁₂ cuboctahedron]", "Rb2": "12 Cl (3 at 3.61, 6 at 3.63 and 3 at 3.78 Å) [RbCl₁₂ cuboctahedron]", "Mg": "6 Cl (3 at 2.47 and 3 at 2.50 Å) [MgCl₆ octahedron]", "Sn": "6 Cl at 2.75 Å [SnCl₆ octahedron]", "Cl1": "2 Mg at 2.50 Å (180° apart) and 4 Rb (2 at 3.61 and 2 at 3.62 Å)", "Cl2": "1 Mg at 2.47 Å, 1 Sn at 2.75 Å and 4 Rb (1 at 3.59, 2 at 3.63 and 1 at 3.78 Å)"}, "lowest_mixture_of_other_formulas": [{"formula": "RbMgCl3", "space_group": "P6_3/mmc", "share_of_atoms": 0.667, "formation_energy_eV_per_atom": -2.307, "structure_is_from": "the Materials Project"}, {"formula": "RbSnCl3", "space_group": "P2_1/c", "share_of_atoms": 0.333, "formation_energy_eV_per_atom": -1.691, "structure_is_by_analogy": true}], "energy_above_that_mixture_meV_per_atom": 33}, "structure": {"cell": {"a": 7.248, "c": 8.997}, "sites": [["Rb", "1a", 0, 0, 0], ["Rb", "2d", "1/3", "2/3", 0.3273], ["Mg", "2d", "1/3", "2/3", 0.8475], ["Sn", "1b", 0, 0, 0.5], ["Cl", "3e", 0.5, 0, 0], ["Cl", "6i", 0.1748, 0.8252, 0.6842]], "relaxed_in": "r²SCAN+rVV10", "before_relaxation": {"source": "a calculated one from the Alexandria database", "space_group": "P-3m1", "cell": {"a": 7.384, "c": 9.154}, "sites": [["Rb", "1a", 0, 0, 0], ["Rb", "2d", "1/3", "2/3", 0.3246], ["Mg", "2d", "1/3", "2/3", 0.846], ["Sn", "1b", 0, 0, 0.5], ["Cl", "3e", 0.5, 0, 0], ["Cl", "6i", 0.175, 0.825, 0.6834]]}}, "notes_on_the_results": {"notes": ["Through its 6 Cl, Mg shares corners with 3 Mg (Mg–Cl–Mg 180°) and 3 Sn. Through its 6 Cl, Sn shares corners with 6 Mg. That count leaves out Rb.", "No moments survive from a start with parallel spins.", "The band gap is indirect, from H to A. The least direct gap lies at M."], "on_the_method": {"known_error": "On compounds with a large volume per atom in our tests, it missed measured formation enthalpies by 0.06 eV per atom and volumes by 1.7% on average. Its competing phases and elements may have used any of our builds. Put on one zero, their energies agreed within 0.13 meV per atom in nine of ten, but about one magnetic run in fifty ended in another state."}}, "run_times": {"relaxation_and_ground_state": ["The learned potential PET-MAD, first guess at the structure, which DFT may not use (15 atoms): 10 s on 4 vCPUs (AMD EPYC).", "r²SCAN+rVV10 single point, 3 runs (15 atoms): from 10 s (18 k-points) to 20 s (36 k-points, spin-polarised) on 4 vCPUs (Intel Xeon), summing to 49 s.", "r²SCAN+rVV10 relaxation (15 atoms, 36 k-points, 4 steps): 8 s on 16 vCPUs (Intel Xeon).", "r²SCAN+rVV10 single point with band energies (15 atoms, 36 k-points, bands at 26 k-points): 8 s on 16 vCPUs (Intel Xeon).", "r²SCAN+rVV10 single point with band energies (15 atoms, 36 k-points, bands at 11 k-points): 15 s on 4 vCPUs (Intel Xeon).", "r²SCAN+rVV10+SOC single point with band energies (15 atoms, 18 k-points, bands at 8 k-points): 6 s on 16 vCPUs (AMD EPYC).", "Together these used 11 vCPU-minutes."]}}